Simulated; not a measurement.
{"material": "amorphous SiO₂/largely crystalline HfO₂ with an oxide layer of 75% Yb and 25% Sr", "family": "dipole layers between amorphous silica and largely crystalline hafnia", "design": {"dopant": "Yb", "codopant": "Sr", "share": 25}, "added_cations_1e14_per_cm2": {"Sr": 1.81, "Yb": 5.44}, "method": "Learned potentials made this structure. NEP89 quenched the two films, and PET-MAD relaxed them, and then, with every mass set to 25 u, melted the middle of the stack at 5000 K, held it at 3200 K for 4.5 ps, cooled it to 1400 K in 9 ps and then to 100 K, and relaxed it. r²SCAN in VASP at 420 eV (PAW, Γ point, dipole correction) then relaxed it for up to 12 steps, towards 0.12 eV/Å. Atoms tagged 0 stayed where the potentials put them, and those tagged 2 moved as one body. A threshold shift is the vacuum step of a blank, which is the same stack with a layer of HfO₂, less this stack's. The learned potential is poor for open 4f shells, so it melted Lu in place of Yb, and only the DFT relaxation tells the two apart. There Yb is trivalent, with its 4f electrons held in the core, so their levels are left out of the gap. Our DFT code has no PAW file of Eu, Gd or Yb with 4f in the core, so VASP calculated these cells. The undoped ones are our DFT code's.", "check_against_measurements": "This method missed its check: for six elements, differences between mean shifts were 0.32 V off, where 0.25 was allowed and predicting no change gives 0.44. That supports a large change's direction, and not its size. The other quantities are unchecked. Measured with Sr alone, in other stacks: the most negative of five caps of unknown dose (Kirsch et al., Applied Physics Letters, 2008), whose shifts were 0.25 to 0.6 V in size (Sivasubramani et al., VLSI Symposium 2007). No measured shift was compared for Yb.", "limits": "There is no silicon channel, gate metal or fixed charge, and the layer was put at the interface by hand. The potentials have no explicit long-range electrostatics. PET-MAD's energies favour large dipoles more than r²SCAN's do, so it probably exaggerates differences between layers. The slab's free faces can set its gap. The melt's height is fixed by an assumed volume for each oxide, which the added thickness mostly repeats.", "note": "This is one small glass. Its step scatters from glass to glass by 0.6 to 1.2 V, depending on the layer, so only the mean of many is a prediction. A state's shares are of its weight inside VASP's PAW spheres, and another division would give other shares.", "zero_of_the_shifts": "The blank only adds HfO₂ to HfO₂, which should shift nothing, yet its vacuum step lies 0.26 ± 0.05 V from that of the stack with no layer, for an unknown cause. So the zero of these shifts is unsure by about that much, and those from the blank were mostly more negative than the measured ones.", "threshold_shift_of_all_cells_V": {"mean": -0.468, "standard_error": 0.078, "cells": 127, "mean_from_the_stack_with_no_layer": -0.205}, "r2SCAN": {"vacuum_step_hafnia_less_silica_eV": 0.659, "slab_gap_eV": 3.456, "highest_filled_state_shares": {"O": 0.94, "Si": 0.0, "Hf": 0.06, "Yb": 0.0, "Sr": 0.0}, "lowest_empty_state_shares": {"O": 0.5, "Si": 0.29, "Hf": 0.01, "Yb": 0.2, "Sr": 0.01}, "threshold_shift_V": -1.426, "largest_force_left_eV_per_angstrom": 0.266, "dopants": {"Sr": {"effective_coordination_number": 5.05, "oxygen_bond_angstrom": 2.469, "share_of_its_oxygens_on_Si": 0.64, "share_of_its_oxygens_on_Hf": 0.27}, "Yb": {"effective_coordination_number": 5.09, "oxygen_bond_angstrom": 2.189, "share_of_its_oxygens_on_Si": 0.57, "share_of_its_oxygens_on_Hf": 0.43}}, "Si_O_Si_bridges": 41, "oxygens_on_one_Si": 14, "O_O_bonds": 0}, "structure_from_the_learned_potentials": {"cell_angstrom": [10.5, 10.5, 29.0], "elements": "O Si Si O O Si Si O O Si O O O O O O Si Si O O O O O Si O O O O O Si O O Si Si Si O O O O O Si O Si O O Si O Si O O O O O O Si Si Si O Si O Si O O O O O Si Si Si O O O O O Hf O O O O O Hf O Hf O Hf O O O O Hf O O O O O Hf O Hf Hf O Hf O O Hf Hf O O O O Hf O O Hf O O Hf Hf O Hf Hf O Hf Hf O O O Hf O O O O Hf O Hf O O Hf Hf O O O O O O O O Yb Yb Yb O Yb O Yb O O O O Yb O O Sr Sr O", "tags": "1000100101101101111100110000111110100111001011001001100111001011001001112222122121212212112222211222212112121122122112121111112121122112221111111111111111111111111", "positions_angstrom": [[2.081, 5.777, 10.483], [0.858, 0.258, 6.514], [0.683, 7.931, 6.166], [0.767, 7.976, 7.796], [8.852, 2.992, 10.533], [5.648, 7.048, 6.421], [1.409, 3.101, 6.579], [7.504, 8.722, 14.109], [6.904, 7.275, 5.368], [4.94, 5.945, 11.457], [9.473, 9.814, 12.88], [8.52, 2.298, 8.041], [4.6, 0.07, 10.866], [6.765, 1.449, 9.982], [2.857, 6.079, 7.886], [2.411, 1.631, 10.497], [2.296, 8.182, 16.401], [5.808, 3.654, 13.177], [8.463, 7.878, 11.597], [2.351, 9.415, 9.956], [10.346, 3.455, 6.321], [1.143, 9.414, 5.632], [3.76, 6.711, 12.307], [8.056, 9.108, 12.617], [4.306, 6.373, 5.765], [8.108, 4.556, 6.82], [7.948, 8.412, 7.453], [8.141, 2.042, 5.568], [6.968, 10.084, 11.912], [7.724, 2.626, 9.423], [8.157, 3.073, 17.403], [1.047, 7.282, 12.476], [7.897, 9.158, 15.711], [8.178, 8.204, 5.832], [6.214, 0.048, 10.578], [1.36, 10.481, 8.037], [1.685, 6.778, 5.638], [3.578, 3.865, 9.371], [6.416, 9.392, 9.458], [1.553, 8.295, 17.882], [8.206, 0.493, 6.122], [6.148, 6.028, 7.569], [8.698, 3.659, 12.007], [6.993, 0.261, 7.217], [1.835, 4.942, 13.039], [3.284, 0.278, 9.954], [1.627, 2.932, 8.166], [8.802, 3.104, 6.645], [10.29, 9.274, 9.977], [5.395, 8.51, 7.15], [6.852, 3.969, 9.071], [8.754, 5.35, 11.856], [4.568, 6.134, 9.893], [9.749, 0.4, 6.636], [2.838, 5.842, 6.292], [2.838, 2.469, 9.107], [7.923, 6.48, 10.974], [9.427, 8.461, 15.95], [6.639, 9.308, 7.885], [1.596, 1.596, 5.946], [2.197, 6.207, 12.094], [2.412, 4.269, 6.006], [4.887, 2.442, 13.678], [7.234, 3.219, 12.507], [9.667, 7.594, 5.643], [8.064, 9.692, 5.127], [3.211, 5.463, 9.345], [0.899, 9.18, 8.887], [7.376, 5.182, 8.137], [8.064, 6.138, 9.369], [9.921, 3.48, 13.004], [3.725, 1.16, 8.609], [4.581, 6.541, 22.062], [4.251, 8.29, 23.872], [3.103, 10.041, 23.446], [7.06, 4.791, 23.826], [5.65, 3.127, 18.126], [9.504, 8.294, 23.87], [7.103, 10.044, 21.867], [6.414, 6.544, 11.581], [0.439, 1.291, 22.34], [6.765, 8.54, 16.588], [5.696, 4.79, 22.348], [0.247, 1.467, 15.917], [3.106, 3.041, 23.444], [1.808, 4.796, 23.823], [8.338, 6.494, 17.707], [7.109, 6.535, 21.865], [4.402, 1.228, 16.74], [7.248, 10.068, 19.794], [4.579, 3.041, 22.053], [4.577, 10.044, 22.062], [9.83, 6.545, 22.057], [1.806, 1.291, 23.812], [9.504, 4.796, 23.873], [1.44, 10.073, 19.496], [3.569, 6.796, 19.381], [8.359, 6.541, 23.45], [5.694, 1.293, 22.351], [9.502, 1.287, 23.868], [8.357, 3.042, 23.455], [3.472, 9.811, 19.332], [1.853, 3.045, 21.86], [1.591, 3.032, 19.628], [4.402, 4.843, 18.696], [7.109, 3.042, 21.868], [2.228, 1.219, 18.3], [9.829, 3.045, 22.064], [0.683, 1.287, 20.278], [9.432, 1.453, 17.44], [9.823, 10.041, 22.052], [7.062, 8.291, 23.818], [9.356, 4.726, 17.596], [1.853, 10.038, 21.859], [1.858, 6.541, 21.86], [7.143, 3.029, 19.49], [7.27, 6.494, 19.561], [4.248, 1.296, 23.872], [4.744, 8.357, 18.549], [3.106, 6.54, 23.448], [0.233, 6.22, 18.177], [4.387, 1.209, 18.724], [1.626, 6.479, 19.655], [5.772, 6.493, 18.223], [5.885, 4.799, 20.198], [8.273, 1.243, 19.252], [0.444, 4.795, 22.345], [4.209, 4.929, 16.675], [1.81, 8.293, 23.817], [0.145, 3.11, 18.109], [0.639, 8.255, 20.174], [8.357, 10.04, 23.448], [7.06, 1.295, 23.827], [9.813, 8.041, 17.95], [5.995, 8.244, 20.23], [4.25, 4.787, 23.867], [0.443, 8.295, 22.342], [5.692, 8.292, 22.348], [8.402, 8.389, 19.409], [5.838, 10.131, 18.428], [3.602, 2.966, 19.56], [5.889, 1.365, 20.247], [1.944, 6.826, 15.608], [10.275, 4.888, 15.732], [2.724, 3.038, 15.424], [8.348, 4.691, 19.515], [4.932, 3.095, 15.837], [10.464, 10.265, 14.779], [2.355, 1.095, 16.214], [8.376, 0.223, 15.907], [1.968, 4.835, 16.357], [2.34, 4.77, 18.452], [0.794, 9.334, 11.864], [0.739, 4.768, 20.33], [6.058, 4.573, 14.481], [4.948, 4.416, 11.975], [1.416, 0.286, 13.215], [10.388, 5.422, 13.724], [1.828, 9.542, 15.633], [3.899, 8.23, 16.697], [5.62, 6.698, 15.636], [2.42, 2.508, 12.969], [10.256, 10.146, 18.195]]}, "structure_after_r2SCAN": {"cell_angstrom": [10.5, 10.5, 29.0], "elements": "O Si Si O O Si Si O O Si O O O O O O Si Si O O O O O Si O O O O O Si O O Si Si Si O O O O O Si O Si O O Si O Si O O O O O O Si Si Si O Si O Si O O O O O Si Si Si O O O O O Hf O O O O O Hf O Hf O Hf O O O O Hf O O O O O Hf O Hf Hf O Hf O O Hf Hf O O O O Hf O O Hf O O Hf Hf O Hf Hf O Hf Hf O O O Hf O O O O Hf O Hf O O Hf Hf O O O O O O O O Yb Yb Yb O Yb O Yb O O O O Yb O O Sr Sr O", "tags": "1000100101101101111100110000111110100111001011001001100111001011001001112222122121212212112222211222212112121122122112121111112121122112221111111111111111111111111", "positions_angstrom": [[2.109, 5.786, 10.46], [0.858, 0.258, 6.514], [0.683, 7.931, 6.166], [0.767, 7.976, 7.796], [8.909, 2.982, 10.484], [5.648, 7.048, 6.421], [1.409, 3.101, 6.579], [7.595, 8.46, 13.857], [6.904, 7.275, 5.368], [5.011, 5.866, 11.447], [9.533, 9.739, 12.72], [8.52, 2.298, 8.041], [4.615, 0.064, 10.826], [6.767, 1.456, 9.964], [2.857, 6.079, 7.886], [2.391, 1.568, 10.442], [1.984, 7.498, 16.203], [5.827, 3.374, 13.072], [8.521, 7.859, 11.368], [2.41, 9.373, 9.887], [10.346, 3.455, 6.321], [1.143, 9.414, 5.632], [3.819, 6.586, 12.324], [8.12, 9.026, 12.435], [4.306, 6.373, 5.765], [8.108, 4.556, 6.82], [7.948, 8.412, 7.453], [8.141, 2.042, 5.568], [7.018, 10.065, 11.86], [7.733, 2.633, 9.428], [7.991, 2.428, 17.284], [1.151, 7.278, 12.469], [7.725, 8.622, 15.53], [8.178, 8.204, 5.832], [6.228, 0.058, 10.568], [1.36, 10.481, 8.037], [1.685, 6.778, 5.638], [3.579, 3.849, 9.346], [6.414, 9.4, 9.444], [1.288, 7.643, 17.683], [8.206, 0.493, 6.122], [6.148, 6.028, 7.569], [8.767, 3.619, 11.985], [6.993, 0.261, 7.217], [1.846, 4.861, 12.974], [3.318, 0.249, 9.896], [1.627, 2.932, 8.166], [8.802, 3.104, 6.645], [10.35, 9.299, 10.02], [5.395, 8.51, 7.15], [6.852, 3.969, 9.071], [8.734, 5.302, 11.83], [4.609, 6.086, 9.887], [9.749, 0.4, 6.636], [2.838, 5.842, 6.292], [2.847, 2.452, 9.09], [7.955, 6.426, 10.921], [9.212, 7.83, 15.783], [6.639, 9.308, 7.885], [1.596, 1.596, 5.946], [2.234, 6.138, 12.09], [2.412, 4.269, 6.006], [4.832, 2.152, 13.374], [7.324, 3.075, 12.468], [9.667, 7.594, 5.643], [8.064, 9.692, 5.127], [3.237, 5.457, 9.341], [0.899, 9.18, 8.887], [7.376, 5.182, 8.137], [8.118, 6.105, 9.313], [10.046, 3.453, 12.899], [3.747, 1.163, 8.565], [4.314, 5.907, 21.787], [3.984, 7.657, 23.598], [2.836, 9.407, 23.172], [6.793, 4.157, 23.552], [5.442, 2.578, 17.847], [9.237, 7.66, 23.596], [6.836, 9.411, 21.593], [6.454, 6.542, 11.537], [0.172, 0.658, 22.066], [6.501, 7.973, 16.225], [5.428, 4.157, 22.074], [0.114, 0.871, 15.85], [2.838, 2.407, 23.17], [1.541, 4.163, 23.548], [8.092, 5.915, 17.525], [6.842, 5.901, 21.591], [4.225, 0.648, 16.419], [6.949, 9.463, 19.538], [4.312, 2.407, 21.779], [4.31, 9.41, 21.788], [9.563, 5.911, 21.783], [1.539, 0.658, 23.538], [9.236, 4.163, 23.599], [1.213, 9.453, 19.23], [3.314, 6.186, 19.174], [8.092, 5.908, 23.176], [5.427, 0.66, 22.077], [9.234, 0.653, 23.594], [8.09, 2.408, 23.181], [3.222, 9.174, 19.104], [1.586, 2.411, 21.586], [1.391, 2.42, 19.415], [4.188, 4.232, 18.46], [6.842, 2.408, 21.594], [2.021, 0.5, 17.939], [9.562, 2.412, 21.79], [0.436, 0.676, 19.968], [9.321, 0.885, 17.381], [9.556, 9.408, 21.777], [6.795, 7.657, 23.544], [9.085, 4.147, 17.431], [1.586, 9.405, 21.585], [1.591, 5.907, 21.586], [6.888, 2.4, 19.254], [6.995, 5.89, 19.343], [3.981, 0.662, 23.598], [4.435, 7.71, 18.36], [2.838, 5.906, 23.174], [-0.019, 5.582, 18.001], [4.118, 0.54, 18.399], [1.379, 5.848, 19.456], [5.516, 5.89, 17.982], [5.619, 4.177, 19.954], [8.025, 0.606, 19.077], [0.177, 4.162, 22.071], [3.894, 4.353, 16.471], [1.543, 7.66, 23.543], [0.008, 2.604, 17.858], [0.353, 7.628, 19.909], [8.09, 9.407, 23.174], [6.792, 0.662, 23.553], [9.568, 7.417, 17.83], [5.71, 7.618, 19.976], [3.983, 4.153, 23.593], [0.176, 7.661, 22.068], [5.424, 7.659, 22.074], [8.11, 7.79, 19.211], [5.556, 9.465, 18.153], [3.376, 2.279, 19.252], [5.61, 0.727, 19.955], [1.53, 6.134, 15.427], [10.027, 4.339, 15.61], [2.539, 2.492, 15.212], [8.055, 4.088, 19.303], [4.748, 2.576, 15.622], [10.186, 9.694, 14.787], [2.242, 0.427, 15.71], [8.236, -0.346, 15.87], [1.653, 4.09, 16.322], [2.148, 4.167, 18.345], [0.947, 9.314, 11.889], [0.476, 4.125, 20.084], [6.024, 4.095, 14.499], [5.092, 4.336, 11.927], [1.506, 0.101, 13.42], [10.463, 5.399, 13.894], [1.534, 8.813, 15.377], [3.582, 7.534, 16.488], [5.295, 6.153, 15.431], [2.096, 2.413, 12.857], [10.016, 9.493, 17.986]]}, "run_times": ["melt and quench of 2 cells with the learned potential PET-MAD, 64 runs (163 atoms): 2,283 to 5,986 s each on 4 vCPUs (AMD EPYC, Intel Xeon).", "r²SCAN relaxation in VASP, 127 runs (163 atoms): 1,312 to 5,011 s each on 16 vCPUs (AMD EPYC, Intel Xeon).", "HSE06 single point in VASP, 4 runs (163 atoms): 970 to 1,998 s each on 16 vCPUs (AMD EPYC)."]}